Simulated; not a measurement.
{"formula": "Y2Ni2Sn", "space_group": "Cmmm", "property": "relaxed structure and formation energy", "method": {"name": "r²SCAN", "program": "dft", "known_error": "On alloys and other crystals with few anions or none in our tests, it missed measured formation enthalpies by 0.05 eV per atom and volumes by 1.5% on average. Its competing phases and elements may have used any of our builds. Put on one zero, their energies agreed within 0.13 meV per atom in nine of ten, but about one magnetic run in fifty ended in another state."}, "notes": ["A learned potential took the relaxation's first steps, and DFT finished it. No distortion of lower symmetry was looked for, except any that an order of spins or orbitals brings, so the crystal may be unstable against one.", "The values with spin–orbit coupling rest on a further run, with no atom moved. All the others leave it out.", "The hull is built from a list of measured and predicted phases of these elements, in the same method. Most of those were relaxed by a learned potential and then loosely by DFT, which in a few left the potential's cell as it was.", "In our tests the cohesive energies of 22 transition metals missed by 0.4 eV per atom on average, and a compound carries its elements' errors in proportion.", "The states at the Fermi level are averaged over about 0.1 eV.", "The formation energy is relative to hcp Y (ferromagnetic in r²SCAN, unlike the real metal; the moments lower that metal by about 40 meV per Y atom), ferromagnetic fcc Ni and grey Sn.", "r²SCAN puts grey tin, the reference for Sn, about 0.1 eV per atom too far below white tin, the metal (against the real difference in Mehl et al., arXiv:2010.07168). So a metal's formation energy can be about 0.1 eV too high for each Sn atom, as our fit to measured intermetallics also finds, with a wide scatter. That changes its energy above the hull only where elemental Sn is a competing phase."], "values": {"formation_energy_eV_per_atom": -0.591, "energy_above_hull_meV_per_atom": 14, "cohesive_energy_eV_per_atom": 4.75, "band_gap_eV": 0.0, "states_at_fermi_level_per_eV_per_atom": 0.61, "unenhanced_sommerfeld_coefficient_mJ_per_K2_per_mol_of_atoms": 1.44, "density_g_per_cm3": 6.8, "volume_Å3_per_atom": 20.21, "magnetic_order": "none", "formation_energy_with_spin_orbit_eV_per_atom": -0.592, "band_gap_with_spin_orbit_eV": 0.0, "states_at_fermi_level_with_spin_orbit_per_eV_per_atom": 0.61, "dimensions_of_bonding": 3, "is_polar": false, "nearest_neighbours_Å": {"Ni–Ni": 2.43, "Ni–Sn": 2.75, "Y–Ni": 2.84}, "neighbours": {"Y": "6 Ni (4 at 2.84 and 2 at 2.94 Å) and 4 Sn at 3.30 Å", "Ni": "2 Ni at 2.43 Å (108° apart), 1 Sn at 2.75 Å and 6 Y (4 at 2.84 and 2 at 2.94 Å)", "Sn": "2 Ni at 2.75 Å (180° apart) and 8 Y at 3.30 Å"}, "shortest_distances_of_other_pairs_Å": {"Y–Y": 3.7, "Sn–Sn": 3.7}, "lowest_mixture_of_other_formulas": [{"formula": "YNi3", "space_group": "R-3m", "share_of_atoms": 0.444, "formation_energy_eV_per_atom": -0.349, "structure_is_from": "the Materials Project"}, {"formula": "Y5Sn3", "space_group": "P6_3/mcm", "share_of_atoms": 0.356, "formation_energy_eV_per_atom": -0.866, "structure_is_from": "the Materials Project"}, {"formula": "YNiSn", "space_group": "Pnma", "share_of_atoms": 0.2, "formation_energy_eV_per_atom": -0.708, "structure_is_from": "the Materials Project"}], "energy_above_that_mixture_meV_per_atom": 14}, "structure": {"cell": {"a": 3.94, "b": 13.848, "c": 3.704}, "sites": [["Y", "4i", 0, 0.1362, 0], ["Ni", "4j", 0, 0.3013, 0.5], ["Sn", "2c", 0.5, 0, 0.5]], "relaxed_in": "r²SCAN", "before_relaxation": {"source": "a calculated one from the Open Quantum Materials Database", "space_group": "Cmmm", "cell": {"a": 3.996, "b": 13.888, "c": 3.678}, "sites": [["Y", "4i", 0, 0.1356, 0], ["Ni", "4j", 0, 0.3017, 0.5], ["Sn", "2c", 0.5, 0, 0.5]]}}, "notes_on_the_results": {"notes": ["Another structure of this formula, one from the Materials Project in space group Immm, lies 6 meV per atom above the crystal.", "No lower state came from starting with parallel or opposed spins."]}, "run_times": {"relaxation_and_ground_state": ["The learned potential PET-OMat, first guess at the structure, which DFT may not use (5 atoms): 8 s on 4 vCPUs (AMD EPYC).", "r²SCAN single point, 11 runs: from 8 s (5 atoms, 336 k-points, light settings) to 30 s (10 atoms, 160 k-points, spin-polarised, light settings) on 4 vCPUs (Intel Xeon), summing to 3.0 min.", "r²SCAN single point (10 atoms, 168 k-points, spin-polarised, light settings): 12 s on 16 vCPUs (Intel Xeon).", "r²SCAN relaxation (5 atoms, 384 k-points, 6 steps): 17 s on 4 vCPUs (Intel Xeon).", "r²SCAN relaxation (5 atoms, 880 k-points, 5 steps): 5 s on 16 vCPUs (AMD EPYC).", "r²SCAN single point with band energies (5 atoms, 448 k-points, bands at 364 k-points): 24 s on 4 vCPUs (Intel Xeon).", "r²SCAN single point with density of states (5 atoms, 256 k-points, 2,048-point k-mesh for the density of states): 16 s on 4 vCPUs (Intel Xeon).", "r²SCAN+SOC single point with density of states (5 atoms, 256 k-points, 2,048-point k-mesh for the density of states): 11 s on 16 vCPUs (AMD EPYC).", "Together these used 24 vCPU-minutes."]}}